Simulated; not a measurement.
{"formula": "ScNb4C4", "space_group": "I4/m", "property": "surface energy and work function", "of": {"face": "(1 0 1)", "termination": "Nb, with C at 0.31 Å and Nb at 0.77 Å beneath it as cut"}, "method": {"name": "r²SCAN on a slab", "program": "dft", "known_error": "In our r²SCAN tests, work functions were 0.2 eV too low on average and up to 0.7 (37 faces of 16 crystals), and five elements' mean surface energies within 21% of measurement; compounds' are untested."}, "notes": ["The surface stress is rough: in our test on one face of a metal, it went from 0.8 to 1.9 N/m with the mesh and the thickness.", "The cut breaks 29.7 Nb–Nb (3.08 to 3.45 Å), 19.8 Nb–C (2.23 to 2.32 Å) and 13.2 Sc–Nb (3.30 Å) bonds per nm², for the two new faces together.", "The slab is bare and stoichiometric. A learned potential (PET-OMat) chose its cut and starting positions, from which r²SCAN relaxed it. A reconstruction may have been missed, and no other thickness was tried."], "structure": {"cell": {"a": 7.18, "c": 4.446}, "sites": [["Sc", "2a", 0, 0, 0], ["Nb", "8h", 0.1808, 0.3841, 0], ["C", "8h", 0.0992, 0.6973, 0]], "relaxed_in": "r²SCAN", "starting_structure": "a calculated one from the Alexandria database", "slab": {"atoms": 27, "thickness_A": 11.3, "surface_cell": {"a": 5.54, "b": 5.54, "gamma": 80.7}}}, "values": {"surface_energy_J_per_m2": 2.84, "work_function_eV": 3.29, "tensile_surface_stress_averaged_over_directions_N_per_m": 0.2, "outer_atoms_move_out_from_slab_middle_A": {"Nb": -0.17}}, "ground_state": {"method": "r²SCAN", "program": "dft", "energy_above_hull_meV_per_atom": 0, "magnetic_order": "none"}, "run_times": {"this_property": ["The learned potential PET-OMat, first guess at the structure, which DFT may not use (9 atoms): 8 s on 4 vCPUs (Intel Xeon).", "The learned potential PET-OMat, screening and relaxations of candidate slabs, 4 runs (at most 112 atoms): from 31 s (1 face) to 2.9 min (14 faces) on 16 vCPUs, summing to 4.7 min.", "r²SCAN relaxation in a fixed cell, 4 runs (cell with vacuum): from 38 s (45 atoms, 36 k-points, 6 steps) to 2.2 min (54 atoms, 36 k-points, 7 steps) on 16 vCPUs, summing to 4.3 min.", "r²SCAN single point, 5 runs: from 14 s (9 atoms, 1,800 k-points) to 39 s (54 atoms, 78 k-points, cell with vacuum) on 16 vCPUs (AMD EPYC), summing to 2.0 min.", "r²SCAN single point, 3 runs: from 31 s (9 atoms, 13×13×13 k-mesh) to 2.3 min (27 atoms, 169 k-points, cell with vacuum) on 4 vCPUs (AMD EPYC), summing to 4.3 min.", "Together these used 3.2 vCPU-hours.", "These runs were for 4 cuts of its faces together."]}}